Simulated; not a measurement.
{"formula": "Ni2MnSn", "space_group": "Fm-3m", "property": "relaxed structure and ground state", "method": {"name": "MS2", "program": "VASP 6.6.1", "in_general": "The crystal is relaxed with density functional theory in VASP, a plane-wave PAW code, using MS2, a meta-GGA functional, with spin. DFT starts from a learned potential's guess (PET-MAD or PET-OMat) where that lies near the starting structure, and from the starting structure too where the guess goes far. A few collinear magnetic orders are tried wherever a moment survives, and the relaxation keeps the starting symmetry unless such an order lowers it. All this is at 0 K, for perfectly ordered crystals, without zero-point energy, spin–orbit coupling, a Hubbard U or long-range dispersion forces. VASP gives the energies, forces and stresses, and our own optimiser moves the atoms and the cell, with the stress corrected for the finite cutoff. In our tests, runs on one structure settled in states up to 0.17 eV per atom apart, and volumes were up to 8% too small.", "caveats": ["In our tests on magnetic metals, MS2's runs in VASP on one structure settled in states up to 0.17 eV per atom apart."]}, "caution": "Some of these results are doubtful; see the notes after them.", "values": {"volume_Å3_per_atom": 13.3, "density_g_per_cm3": 9.08, "formation_energy_eV_per_atom": -0.272, "band_gap_eV": 0.0, "magnetic_order": "antiferromagnetic", "net_spin_moment_μB_per_formula_unit": 0.0, "largest_atomic_spin_moment_μB": 3.63}, "structure": {"cell": {"a": 5.971}, "sites": [["Ni", "8c", 0.25, 0.25, 0.25], ["Mn", "4a", 0, 0, 0], ["Sn", "4b", 0.5, 0.5, 0.5]], "relaxed_in": "MS2", "starting_structure": "a measured one from the Crystallography Open Database", "before_relaxation": {"space_group": "Fm-3m", "cell": {"a": 6.06}, "sites": [["Ni", "8c", 0.25, 0.25, 0.25], ["Mn", "4a", 0, 0, 0], ["Sn", "4b", 0.5, 0.5, 0.5]]}}, "measured": ["Measured at an unlisted temperature: a = 6.060 Å (Physica Status Solidi, Sectio A: Applied Research 76, K117, 1983; COD 1537755). The relaxed volume is 4.3% smaller."], "notes_on_the_results": {"notes": ["Relaxed Ni₂MnSn: space group Fm-3m, 4 atoms in the primitive cell, 13.30 Å³ per atom, 9.08 g/cm³", "Neighbours: Ni has 4 Mn at 2.59 Å, 4 Sn at 2.59 Å and 6 Ni at 2.99 Å. Mn has 8 Ni at 2.59 Å and 6 Sn at 2.99 Å. Sn has 8 Ni at 2.59 Å and 6 Mn at 2.99 Å.", "Formation energy: −0.272 eV per atom, from ferromagnetic fcc Ni (space group Fm-3m), antiferromagnetic distorted δ-Mn (space group I4/mmm, not its usual form) and white Sn (space group I4_1/amd; MS2 puts this form 101 meV per atom lower than grey Sn).", "Magnetism: antiferromagnetic, with no net moment. Spins are opposed in 2/3 of the Mn–Mn pairs at 4.22 Å and in none at 5.97 Å. The spins form alternating (100) layers, 3.0 Å apart. The moments within atomic spheres, whose radii are about 0.4 of each atom's shortest bond and so grow with it, are Mn ±3.63 μB.", "This is the lowest state found from four collinear starts. On the structure relaxed from parallel spins, rougher runs with fewer k-points give the states these energies in meV per Mn, by the share of Mn–Mn pairs that are opposed: this order (2/3 at 4.23 Å and none at 5.98 Å), −340; parallel, 0; 2/3 at 4.23 Å and 1/3 at 5.98 Å, +51; half at 4.23 Å and all at 5.98 Å, +62. With each relaxed and with the full k-points, this state lies 82 meV per Mn below parallel spins.", "This order strains the crystal by up to 2.9%, which is averaged out in the structure above.", "The list's differences are far larger than the final runs', so its states probably have other fillings of the orbitals, and those differences aren't couplings of the spins.", "Band gap (MS2): none, so it is a metal. The density of states at the Fermi level, averaged over about 0.1 eV, is 0.56 per eV per atom."]}, "run_times": {"this_calculation": ["VASP, MS2 single point, 6 runs (spin-polarised, light settings): from 9.9 min (4 atoms, 432 k-points) to 2.1 h (8 atoms, 216 k-points) on 4 vCPUs, summing to 6.3 h.", "VASP, MS2 single point, 6 runs (spin-polarised): from 27 min to 97 min (both of those: 8 atoms, 567 k-points) on 16 vCPUs (Intel Xeon), summing to 5.2 h.", "The learned potential PET-OMat, finite-difference Hessian to precondition DFT's relaxation, 5 runs: from 7 s to 13 s (both of those: 8 atoms) on 4 vCPUs (AMD EPYC), summing to 49 s.", "VASP, MS2 relaxation, with its SCF unconverged (4 atoms, 7×7×7 k-mesh, spin-polarised): 42 min on 16 vCPUs (AMD EPYC).", "VASP, check of an input that wasn't run, unfinished: 2 s on 16 vCPUs (Intel Xeon).", "VASP, MS2 relaxation, 6 runs (spin-polarised): from 30 min (4 atoms, 7×7×7 k-mesh, 3 steps) to 2.0 h (8 atoms, 567 k-points, 4 steps) on 16 vCPUs, summing to 7.5 h.", "VASP, MS2 single point with band energies (8 atoms, 567 k-points, bands at 123 k-points, spin-polarised): 2.0 h on 16 vCPUs (Intel Xeon).", "Together these used 272 vCPU-hours."]}}